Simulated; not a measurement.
{"formula": "Ba2TeSe", "space_group": "R3m", "property": "relaxed structure and formation energy", "method": {"name": "r²SCAN+rVV10", "program": "dft"}, "notes": ["A learned potential took the relaxation's first steps, and DFT finished it. No distortion of lower symmetry was looked for, except any that an order of spins or orbitals brings, so the crystal may be unstable against one.", "The values with spin–orbit coupling rest on a further run, with no atom moved. All the others leave it out.", "The hull is built from a list of measured and predicted phases of these elements, in the same method. Most of those were relaxed by a learned potential and then loosely by DFT, which in a few left the potential's cell as it was.", "A label such as Ba1 counts that element's sites, in the structure's order.", "The formation energy is relative to bcc Ba, trigonal Te and trigonal Se.", "The gap in r²SCAN+rVV10 is typically 20 to 30% too narrow, by our tests.", "With spin–orbit coupling a gap in r²SCAN+rVV10 is usually too narrow, so it needn't be nearer the real one than the gap without."], "caution": "Some of these results are doubtful; see the notes after them.", "values": {"formation_energy_eV_per_atom": -2.152, "energy_above_hull_meV_per_atom": 102, "cohesive_energy_eV_per_atom": 4.57, "band_gap_eV": 2.22, "gap_is_direct": false, "least_direct_gap_eV": 2.49, "density_g_per_cm3": 5.06, "volume_Å3_per_atom": 39.48, "magnetic_order": "none", "formation_energy_with_spin_orbit_eV_per_atom": -2.149, "band_gap_with_spin_orbit_eV": 2.08, "least_direct_gap_with_spin_orbit_eV": 2.35, "dimensions_of_bonding": 3, "is_polar": true, "nearest_neighbours_Å": {"Ba–Se": 3.34, "Ba–Te": 3.45}, "neighbours": {"Ba1": "3 Se at 3.38 Å and 3 Te at 3.47 Å [BaSe₃Te₃ trigonal prism]", "Ba2": "3 Se at 3.34 Å and 3 Te at 3.45 Å [BaSe₃Te₃ octahedron, angles 85 to 93°]", "Te": "6 Ba (3 at 3.45 and 3 at 3.47 Å)", "Se": "6 Ba (3 at 3.34 and 3 at 3.38 Å)"}, "shortest_distances_of_other_pairs_Å": {"Ba–Ba": 3.98}, "lowest_mixture_of_other_formulas": [{"formula": "BaSe", "space_group": "Fm-3m", "share_of_atoms": 0.5, "formation_energy_eV_per_atom": -2.395, "structure_is_from": "the Materials Project"}, {"formula": "BaTe", "space_group": "Fm-3m", "share_of_atoms": 0.5, "formation_energy_eV_per_atom": -2.114, "structure_is_from": "the Materials Project"}], "energy_above_that_mixture_meV_per_atom": 102}, "structure": {"cell": {"a": 4.686, "c": 24.909}, "sites": [["Ba", "3a", 0, 0, 0], ["Ba", "3a", 0, 0, 0.1599], ["Te", "3a", 0, 0, 0.5794], ["Se", "3a", 0, 0, 0.7478]], "relaxed_in": "r²SCAN+rVV10", "before_relaxation": {"source": "a calculated one from the Alexandria database", "space_group": "R3m", "cell": {"a": 4.749, "c": 25.109}, "sites": [["Ba", "3a", 0, 0, 0], ["Ba", "3a", 0, 0, 0.1608], ["Te", "3a", 0, 0, 0.58], ["Se", "3a", 0, 0, 0.7482]]}}, "notes_on_the_results": {"notes": ["Through its 3 Te and 3 Se, each Ba shares a face with 1 Ba, edges with 9 Ba, and corners with 9 Ba (Ba–Se/Te–Ba 132 to 180°).", "Another structure of this formula, one from Alexandria in space group R-3m, lies 90 meV per atom below the crystal. That structure has a formation energy of −2.242 eV per atom and 39.5 Å³ per atom, and is listed with 4 atoms in its primitive cell. On its own mesh of k-points, that structure's gap is 2.0 eV in r²SCAN+rVV10.", "No moments survive from a start with parallel spins.", "The band gap is indirect, from Γ to the zone-boundary point k = (0, 0.5, 1). The least direct gap lies at the zone-boundary point k = (0, 0.5, 1). Here k is in the reciprocal axes of the conventional cell."], "on_the_method": {"known_error": "On compounds with a large volume per atom in our tests, it missed measured formation enthalpies by 0.06 eV per atom and volumes by 1.7% on average. Its competing phases and elements may have used any of our builds. Put on one zero, their energies agreed within 0.13 meV per atom in nine of ten, but about one magnetic run in fifty ended in another state."}}, "run_times": {"relaxation_and_ground_state": ["The learned potential PET-MAD, first guess at the structure, which DFT may not use (4 atoms): 19 s on 4 vCPUs (AMD EPYC).", "r²SCAN+rVV10 single point, 2 runs (4 atoms): 5 s (49 k-points) and 10 s (64 k-points, spin-polarised) on 4 vCPUs (Intel Xeon).", "r²SCAN+rVV10 relaxation, 2 runs (4 atoms): 12 s (64 k-points, 6 steps) and 13 s (256 k-points, 2 steps) on 4 vCPUs (Intel Xeon).", "r²SCAN+rVV10 single point with band energies, 2 runs (4 atoms, 64 k-points): 6 s (bands at 9 k-points) and 9 s (bands at 48 k-points) on 4 vCPUs (Intel Xeon).", "r²SCAN+rVV10+SOC single point with band energies (4 atoms, 49 k-points, bands at 8 k-points): 10 s on 4 vCPUs (Intel Xeon).", "r²SCAN+rVV10+SOC single point with band energies (4 atoms, 49 k-points, with a search for the band edges over many further k-points): 10 s on 16 vCPUs (Intel Xeon).", "Together these used 8.3 vCPU-minutes."]}}